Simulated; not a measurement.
{"formula": "Ti2Pd3", "space_group": "C2/m", "property": "magnetic moments under pressure", "method": {"name": "r²SCAN, from cells of slightly less and more volume with the shape and atoms relaxed, at 0 K", "program": "dft", "known_error": "In our tests of r²SCAN on three strongly magnetic metals, the net moment's fall with pressure was within 12% of the measured one in two of them, but three times too small in YFe₂, and in 29 crystals whose d ln m/d ln V was 1 or more, another meta-GGA found no magnetic order in half, and typically differed by a factor of two in the rest."}, "caution": "The crystal's structure or ground state is in some doubt; see the notes after the results.", "structure": {"cell": {"a": 8.787, "b": 3.88, "c": 6.121, "beta": 132.84}, "sites": [["Ti", "4i", 0.4263, 0, 0.2124], ["Pd", "2a", 0, 0, 0], ["Pd", "4i", 0.1988, 0, 0.6125]], "relaxed_in": "r²SCAN", "starting_structure": "a calculated one from the Alexandria database"}, "values": {"log_moment_slope_with_log_volume": 2.15, "hydrostatic_bulk_modulus_GPa": 166}, "ground_state": {"method": "r²SCAN", "program": "dft", "energy_above_hull_meV_per_atom": 34, "magnetic_order": "ferromagnetic", "kind_of_order_is_decided_in_this_method": false}, "notes_on_the_results": {"notes": ["With 2% less and more volume (steps of 0.02 in ln V), and the shape and atoms relaxed, in the same magnetic order, the pressure changes by +3.47 and −3.17 GPa, which is a bulk modulus of 166 GPa. Each 1% of volume changes a by 0.33%, b by 0.46% and c by 0.19%, and the angles too.", "The integral of the spin density's size, which is 0.27 μB per atom, changes by −4.84% when squeezed and by +3.76% when stretched, so d ln m/d ln V is 2.15. The net moment changes by −0.060 and +0.046 μB per formula unit.", "The remaining notes are on the crystal's structure and ground state.", "The crystal lies 34 meV per atom above another structure of this formula, a measured one (COD 1522188) in space group Cmcm.", "The magnetic order is undecided, since the lowest states are too close to rank with confidence. DFT often gives a metal weak moments that the real one lacks, so this one's may not be real."]}, "run_times": {"this_property": ["r²SCAN relaxation in a fixed cell, 9 runs (5 atoms, 1,215 k-points, spin-polarised): from 10 s (2 steps) to 58 s (4 steps) on 16 vCPUs, summing to 4.9 min."]}}